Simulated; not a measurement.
{"what": "the W 4f, Hf 4f and O 1s XPS lines at a defect", "defect": "interstitial H", "place": "1.4 Å from the electrode's outer plane at interface 1", "stack": "orthorhombic Hf₀.₅Zr₀.₅O₂ between W(001) electrodes", "series": ["XPS lines: Interstitial H, in a stack of orthorhombic Hf₀.₅Zr₀.₅O₂ between W(001) electrodes, by its depth", "XPS lines: Interstitial H at the interface, for orthorhombic Hf₀.₅Zr₀.₅O₂ between electrodes, by the electrode"], "model": "The clean cell has 258 atoms and an area of 133 Å², with sides of 11.4 and 11.7 Å. It repeats the electrode and the oxide with no vacuum, so it's a shorted capacitor with two interfaces, whose outer planes of metal are 18.3 Å apart. The electrode is 6 atomic planes of bcc W(001). It's strained by +3.0% and −1.2% in the plane, to fit the oxide, which has r²SCAN's lattice. The oxide has its exact formula, with no further oxygen for the electrode. Its interior is polarised across the layers, from interface 2 towards interface 1, and its planes of Hf and Zr alternate. From interface 1 to 2, its planes of 10 cations have 10, 20, 20, 20, 20, 18 and 12 O atoms before, between and after them. At interface 2 the electrode has drawn O outwards, so that the oxide's outer layers there are rebuilt and have O vacancies of their own. The learned potential PET-MAD annealed its faces from 2200 K, with springs that kept the electrode whole and the layers from mixing. r²SCAN took the lowest of 3 such stacks, tried 14 local disturbances on it (none of the last round lowered it by over 0.06 eV), and relaxed its atoms and period. It is one model, and a real interface has many structures.", "method": "XPS binding energies by ΔSCF in VASP 6.6.1, with plane waves to 420 eV and PAW potentials, in the meta-GGA r²SCAN, the meta-GGA LAK and the GGA PBEsol, each self-consistent. A binding energy is the total energy with one core electron taken from one atom, less the ground state's, with the atoms held. The valence electrons relax about the hole. The hole is spherical and has no spin, and the other core electrons are frozen, so there are no multiplets, spin–orbit splittings, satellites or widths. The structures were relaxed beforehand in our DFT code's r²SCAN. The runs have the one k-point (¼, ¼, 0), 0.2 eV of Gaussian smearing and no spin. The electron goes to the Fermi level, so the cell stays neutral. The hole's periodic images are removed by this study's own model of a Gaussian charge between grounded plates, with the oxide's calculated optical permittivity. The metal's electrons screen the hole, partly on its own atom, whose gain is counted in the bands within about 1 eV of the Fermi level. Holes are made only in the metal and within about 5.5 Å of it, since in so small a cell a further one and its images can pull the oxide's conduction band down to the Fermi level. The defect has the lowest form that a search found near its site, from starts that were built by rule or proposed by learned potentials. It's named as it was built, and its bonds show what it became. Only a few of the added and near atoms have a hole. Most near ones were picked for a bond to an added atom or for the largest change of their potential in our DFT code, so they aren't typical. The Fermi level sets its charge. Its own images are removed by that model too, with the static permittivity and a charge that is fitted to the far atoms' levels. The PAW files are H, Hf_sv_GW, O, W_sv_GW and Zr_sv. Where mixing didn't settle, a run went on by direct minimisation, and any error from FEXCP is that first try's.", "known_errors": "Against measurements, this study's HSE06 values (r²SCAN's at metals) were off on average by 0.32 eV (28.4%) in 55 shifts of atoms at interfaces or defects (with the right sign in 50 of the 51 of 0.3 eV or more), 0.33 eV (12.1%) in 16 shifts between layers (with the right sign in 16 of the 16 of 0.3 eV or more) and 0.42 eV (42% of a typical shift of 1 eV) in 38 lines counted from another element's or from a metal's Fermi level. Our marks are 25% with nine right signs in ten for each of the first two groups, and 0.5 eV for the third. By those, the first misses. Without GeO₂'s values, whose miss led us to change Ge's PAW file, the first group was 0.29 eV (26.6%) off, and the first misses. 49 more measured values have no calculated one. A measured peak's assignment to a bonding is itself often inferred, and some were measured on another shell, as Ga's and Ge's 3d. Of the shifts in the first two groups, W's 3 were 0.08 eV (22%) off, too small; O's 12 were 0.50 eV (32.1%) off. As a test of the frozen core, HSE06's shifts between gas molecules were set against all-electron ΔSCF in PySCF: W 4f was, in one shift, 0.20 eV (5%) too large; Hf 4f was, on average over 3 shifts, 0.29 eV (21%) too large; O 1s was, on average over 15 shifts, 0.02 eV (1%) off. The oxide's binding energies include this model's interface dipole, and are probably too high: against 18 measurements, such stacks' barriers for electrons in our DFT code's HSE06 were 0.8 eV off on average (25%) with oxidised interfaces and 1.3 eV (42%) with stoichiometric ones, mostly too low. In r²SCAN, in two stacks on Ru, a 4 × 4 mesh of k-points lowered the metal's line by 0.12 to 0.13 eV, which can be most of a metal atom's shift, and six of the oxide's by up to 0.06 eV (6% of a shift of 1 eV). In four stacks, twice the area moved eight of the oxide's lines by −0.07 to +0.12 eV. It raised most those whose hole draws part of an electron into the oxide, as happens where the barrier is low. ", "notes": ["No value is given where the hole and its periodic images pull an empty level of the oxide down to the Fermi level, and so draw electrons from the metal, which sudden photoemission need not do. That is so in r²SCAN, LAK and PBEsol for Hf211 in the clean stack and Hf216 in the clean stack.", "A hole within 3.5 Å of the metal can take much of an electron from it. Its value is then that of this well-screened state, which lies up to about 1 eV under the poorly screened one, may hold only part of the line's intensity, and doesn't count in a mean line. That is so in r²SCAN, LAK and PBEsol for Hf96 in the clean stack, Hf90 in the clean stack, Hf96 with the defect and Hf90 with the defect."], "conventions": "A shift is positive where the binding energy is higher, and counts from a layer's mean line in the clean stack: W 4f from that of the electrode and Hf 4f and O 1s from that of the orthorhombic Hf₀.₅Zr₀.₅O₂. A mean line is that of the layer's regular inner atoms, with their mean initial state and the mean screening of up to three of them. In the oxide they are those 3 to 5.5 Å from the metal, which screens them more than it would a thick film, and so unevenly that this zero is uncertain by a few tenths of an eV. A shift's initial-state part is that of the core's Kohn–Sham level in the ground state, and its final-state part is the rest, which comes from how the hole is screened. Each binding energy is calculated as a difference from the same line in a gas, and put on an absolute scale by the measured W 4f₇/₂ at 37.92 eV in W(CO)₆ (as given in Chen, Lawrence Berkeley Laboratory preprint LBL-11443, 1980) and O 1s at 539.9 eV in H₂O (as given in Huang, J. Chem. Theory Comput., 20, 7990, 2024). A shift uses no measured value. Bader charges are our DFT code's, in r²SCAN, without the hole. Atoms keep their numbers in the clean stack. A depth counts from the plane that divides two layers, which an interface's own atoms can lie on either side of. Added atoms follow the last. A change is an atom's binding energy with the defect, less its own in the clean stack. Places in Å count from the defect's centre, with z across the layers.", "mean_lines_of_the_clean_stack": [{"line": "W 4f", "layer": "electrode", "inner_atoms": 26, "of_which_a_hole_counts_in_the_mean": 1, "shift_eV": "the zero", "W 4f₇/₂ binding energy from the Fermi level, eV": {"r²SCAN": 30.96, "LAK": 31.01, "PBEsol": 31.04}, "standard_deviation_of_their_initial_state_shifts_in_PBEsol_eV": 0.03}, {"line": "Hf 4f", "layer": "orthorhombic Hf₀.₅Zr₀.₅O₂", "inner_atoms": 2, "of_which_a_hole_counts_in_the_mean": 0, "shift_eV": "the zero", "standard_deviation_of_their_initial_state_shifts_in_PBEsol_eV": 0.29}, {"line": "O 1s", "layer": "orthorhombic Hf₀.₅Zr₀.₅O₂", "inner_atoms": 38, "of_which_a_hole_counts_in_the_mean": 3, "shift_eV": "the zero", "O 1s binding energy from the Fermi level, eV": {"r²SCAN": 531.12, "LAK": 531.06, "PBEsol": 531.21}, "standard_deviation_of_their_initial_state_shifts_in_PBEsol_eV": 0.35, "part of the line that is screening by the other layers, in the continuum model, eV": -0.27}], "the_same_atoms_in_the_clean_stack": [{"atom": "W74", "place": "in the electrode's outer plane at interface 1", "bonds_angstrom": {"O86": 2.245, "W53": 2.599, "W62": 2.688, "W65": 2.741, "W58": 2.755, "W67": 3.039, "W48": 3.08, "W78": 3.342, "W73": 3.346, "Hf90": 3.369}, "bader_charge": -0.11, "W 4f shift, eV": {"r²SCAN": -0.3, "LAK": -0.31, "PBEsol": -0.28}, "parts_of_PBEsol's_shift_eV": {"initial_state": -0.09, "final_state": -0.19}, "W 4f₇/₂ binding energy from the Fermi level, eV": {"r²SCAN": 30.66, "LAK": 30.7, "PBEsol": 30.76}}, {"atom": "Hf96", "place": "2.8 Å into the orthorhombic Hf₀.₅Zr₀.₅O₂ from the electrode's outer plane at interface 1", "bonds_angstrom": {"O84": 2.082, "O86": 2.096, "O115": 2.099, "O106": 2.122, "O108": 2.199, "O116": 2.291}, "bader_charge": 2.45, "Hf 4f binding energy from the Fermi level, less that of gaseous HfF₄ from the vacuum, eV": {"r²SCAN": -8.94, "LAK": -8.82, "PBEsol": -8.89}, "its_gain_of_electrons_with_the_hole_in_r²SCAN": 0.6}, {"atom": "Hf90", "place": "2.0 Å into the orthorhombic Hf₀.₅Zr₀.₅O₂ from the electrode's outer plane at interface 1", "bonds_angstrom": {"O81": 2.064, "O79": 2.112, "O106": 2.201, "O101": 2.216, "O80": 2.267, "W74": 3.369, "W58": 3.47}, "bader_charge": 2.23, "Hf 4f binding energy from the Fermi level, less that of gaseous HfF₄ from the vacuum, eV": {"r²SCAN": -9.61, "LAK": -9.55, "PBEsol": -9.42}, "its_gain_of_electrons_with_the_hole_in_r²SCAN": 0.48}, {"atom": "O116", "place": "4.1 Å into the orthorhombic Hf₀.₅Zr₀.₅O₂ from the electrode's outer plane at interface 1", "bonds_angstrom": {"Hf97": 2.121, "Zr127": 2.16, "Zr126": 2.234, "Hf96": 2.291}, "bader_charge": -1.38, "O 1s shift, eV": {"r²SCAN": 0.14, "LAK": 0.14, "PBEsol": 0.13}, "parts_of_PBEsol's_shift_eV": {"initial_state": 0.21, "final_state": -0.08}, "O 1s binding energy from the Fermi level, eV": {"r²SCAN": 531.26, "LAK": 531.19, "PBEsol": 531.34}, "its_gain_of_electrons_with_the_hole_in_r²SCAN": 0.0}], "with_the_defect": [{"place": "1.4 Å outside the electrode's outer plane at interface 1", "new_bonds_angstrom": {"W74–H259": 1.79, "Hf90–H259": 2.22, "Hf96–H259": 2.04}, "atoms_with_a_hole": [{"atom": "W74", "which": "bonded to the added H", "place": "in the electrode's outer plane at interface 1", "bonds_angstrom": {"H259": 1.788, "O86": 2.27, "W53": 2.643, "W62": 2.689, "W58": 2.729, "W65": 2.734, "W48": 3.067, "W67": 3.141, "W78": 3.283}, "bader_charge": 0.29, "W 4f shift, eV": {"r²SCAN": -0.17, "LAK": -0.17, "PBEsol": -0.17}, "parts_of_PBEsol's_shift_eV": {"initial_state": -0.02, "final_state": -0.15}, "W 4f₇/₂ binding energy from the Fermi level, eV": {"r²SCAN": 30.79, "LAK": 30.84, "PBEsol": 30.87}, "change_eV": {"r²SCAN": 0.13, "LAK": 0.14, "PBEsol": 0.11}, "parts_of_PBEsol's_change_eV": {"initial_state": 0.06, "final_state": 0.05}}, {"atom": "Hf96", "which": "bonded to the added H", "place": "2.9 Å into the orthorhombic Hf₀.₅Zr₀.₅O₂ from the electrode's outer plane at interface 1", "bonds_angstrom": {"H259": 2.042, "O115": 2.059, "O84": 2.083, "O86": 2.099, "O106": 2.148, "O108": 2.19, "O116": 2.262}, "bader_charge": 2.58, "Hf 4f binding energy from the Fermi level, less that of gaseous HfF₄ from the vacuum, eV": {"r²SCAN": -8.81, "LAK": -8.65, "PBEsol": -8.81}, "its_gain_of_electrons_with_the_hole_in_r²SCAN": 0.75, "change_eV": {"r²SCAN": 0.14, "LAK": 0.17, "PBEsol": 0.08}, "parts_of_PBEsol's_change_eV": {"initial_state": 0.08, "final_state": 0.0}}, {"atom": "Hf90", "which": "bonded to the added H", "place": "2.0 Å into the orthorhombic Hf₀.₅Zr₀.₅O₂ from the electrode's outer plane at interface 1", "bonds_angstrom": {"O81": 2.048, "O79": 2.125, "O101": 2.181, "H259": 2.217, "O106": 2.233, "O80": 2.268}, "bader_charge": 2.3, "Hf 4f binding energy from the Fermi level, less that of gaseous HfF₄ from the vacuum, eV": {"r²SCAN": -9.45, "LAK": -9.37, "PBEsol": -9.29}, "its_gain_of_electrons_with_the_hole_in_r²SCAN": 0.57, "change_eV": {"r²SCAN": 0.16, "LAK": 0.18, "PBEsol": 0.13}, "parts_of_PBEsol's_change_eV": {"initial_state": 0.09, "final_state": 0.04}}, {"atom": "O116", "which": "3.6 Å from the defect's centre", "place": "4.1 Å into the orthorhombic Hf₀.₅Zr₀.₅O₂ from the electrode's outer plane at interface 1", "bonds_angstrom": {"Hf97": 2.125, "Zr127": 2.172, "Zr126": 2.234, "Hf96": 2.262}, "bader_charge": -1.38, "O 1s shift, eV": {"r²SCAN": 0.2, "LAK": 0.2, "PBEsol": 0.18}, "parts_of_PBEsol's_shift_eV": {"initial_state": 0.24, "final_state": -0.06}, "O 1s binding energy from the Fermi level, eV": {"r²SCAN": 531.32, "LAK": 531.26, "PBEsol": 531.39}, "its_gain_of_electrons_with_the_hole_in_r²SCAN": 0.0, "change_eV": {"r²SCAN": 0.06, "LAK": 0.07, "PBEsol": 0.05}, "parts_of_PBEsol's_change_eV": {"initial_state": 0.03, "final_state": 0.02}}], "near_atoms_angstrom": {"H259": [0.0, 0.0, 0.0], "W74": [-0.84, 0.61, -1.46], "Hf96": [-1.43, -0.08, 1.45], "Hf90": [1.74, 1.21, 0.64], "O79": [2.14, -0.87, 0.54], "O106": [0.48, 0.39, 2.29], "O86": [-2.15, 1.45, 0.2], "W73": [1.94, -1.25, -1.44], "O80": [0.23, 2.9, 0.54], "O108": [-0.64, -1.94, 2.29], "O84": [-2.75, -1.48, 0.64], "W62": [-0.35, -1.61, -2.89], "W58": [1.45, 1.06, -2.86], "W67": [-2.31, -2.16, -1.24], "O116": [-1.63, 1.8, 2.69], "W78": [1.06, 3.29, -1.44], "Hf97": [-1.76, 3.29, 1.18]}, "PBEsol's initial-state changes of the near atoms' lines, with no hole, eV": {"W74 4f": 0.06, "Hf96 4f": 0.08, "Hf90 4f": 0.09, "O79 1s": -0.01, "O106 1s": -0.03, "O86 1s": -0.02, "W73 4f": 0.01, "O80 1s": -0.01, "O108 1s": 0.02, "O84 1s": -0.01, "W62 4f": 0.04, "W58 4f": 0.02, "W67 4f": -0.04, "O116 1s": 0.03, "W78 4f": -0.01, "Hf97 4f": 0.01}}], "agreement_of_the_functionals_on_the_changes": {"margin": 0.1, "all methods": {"on_each_atom's_sign": {"agree": 2, "disagree": 0, "too_close_to_tell": 2}, "on_each_pair's_order": {"agree": 0, "disagree": 0, "too_close_to_tell": 6}}, "LAK against r²SCAN": {"on_each_atom's_sign": {"agree": 3, "disagree": 0, "too_close_to_tell": 1}, "on_each_pair's_order": {"agree": 0, "disagree": 0, "too_close_to_tell": 6}, "mean_difference": 0.0175, "mean_absolute_difference_as_percent_of_the_mean_size": 14.3, "mean_absolute_difference_in_changes_between_atoms_as_percent_of_their_mean_size": null}, "PBEsol against r²SCAN": {"on_each_atom's_sign": {"agree": 2, "disagree": 0, "too_close_to_tell": 2}, "on_each_pair's_order": {"agree": 0, "disagree": 0, "too_close_to_tell": 6}, "mean_difference": -0.03, "mean_absolute_difference_as_percent_of_the_mean_size": 24.5, "mean_absolute_difference_in_changes_between_atoms_as_percent_of_their_mean_size": null}}, "median minutes for one hole on 32 CPUs, with each functional starting from the last one's orbitals": {"PBEsol": 16.3, "r²SCAN": 12.9, "LAK": 13.2}, "run_times": ["single points of the ground state in VASP, in PBEsol, then r²SCAN, then LAK, 2 runs (258 to 259 atoms): 1,682 to 2,117 s each on 32 vCPUs (AMD EPYC, Intel Xeon).", "single points with a core hole in VASP, in PBEsol, then r²SCAN, then LAK, 14 runs (258 to 259 atoms): 1,312 to 7,776 s each on 32 vCPUs (AMD EPYC, Intel Xeon)."]}